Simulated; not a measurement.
{"formula": "C16H10ClN3O2Zn", "space_group": "P2_1/m", "property": "lattice thermal conductivity", "of": {"temperature_K": 600}, "method": {"name": "the phonons' Boltzmann equation with three-phonon, four-phonon and isotope scattering, and wave-like tunnelling between branches, on forces from r²SCAN+rVV10", "program": "The DFT code, phono3py 4.13 and FourPhonon 1.3, with our own scripts for the force constants", "known_error": "In our tests near 300 K, some in PBEsol, crystals that were too anharmonic for this method or had imaginary modes came out at 0.3 to 4 times the measured value."}, "notes": ["Wavevectors q are in the reciprocal axes of the conventional cell.", "The remaining notes are on the crystal's structure and ground state.", "The gap in r²SCAN+rVV10 is typically 20 to 30% too narrow, by our tests."], "caution": "Some of these results are doubtful; see the notes after them.", "values": {"conductivity_W_per_m_K": null}, "structure": {"cell": {"a": 6.27, "b": 13.008, "c": 8.235, "beta": 102.86}, "sites": [["Zn", "2e", 0.2099, 0.25, 0.2537], ["C", "2e", 0.4534, 0.25, 0.0459], ["C", "2e", 0.6283, 0.25, 0.9487], ["C", "4f", 0.0173, 0.567, 0.2294], ["C", "4f", 0.1099, 0.029, 0.2172], ["C", "4f", 0.1167, 0.6612, 0.1786], ["C", "4f", 0.1491, 0.6106, 0.6701], ["C", "4f", 0.1708, 0.0717, 0.7062], ["C", "4f", 0.2535, 0.5183, 0.6557], ["C", "4f", 0.2865, 0.6579, 0.0939], ["O", "4f", 0.384, 0.1657, 0.0888], ["N", "2e", 0.9656, 0.25, 0.7812], ["N", "4f", 0.029, 0.1167, 0.2655], ["H", "4f", 0.2118, 0.6806, 0.6279], ["H", "4f", 0.2469, 0.1451, 0.6937], ["H", "4f", 0.2543, 0.0383, 0.1678], ["H", "4f", 0.3513, 0.5865, 0.0576], ["H", "4f", 0.398, 0.5186, 0.6041], ["Cl", "2e", 0.4614, 0.25, 0.4959]], "relaxed_in": "r²SCAN+rVV10", "starting_structure": "a measured one from the Crystallography Open Database"}, "ground_state": {"method": "r²SCAN+rVV10", "program": "dft", "energy_above_hull_meV_per_atom": 216, "magnetic_order": "none"}, "notes_on_the_results": {"notes": ["The conductivity isn't settled, since at 600 K the calculated widths of its phonons are on average 34.8% of their frequencies, counting none as over 100%, and we trust this perturbation theory only up to 8%. Without four-phonon scattering, whose calculated rates are unsure once they are so high, the mean width would be 9.6%. The fitted force constants give no imaginary phonon.", "Much of the heat would pass by tunnelling between modes, which this method overestimates in a crystal of weakly bound layers, chains or molecules. The solution itself came to 1.72 W/(m K), as a mean over directions. That and the figures below may be far off, and count as no values. In our tests, crystals that were too anharmonic mostly came out at 0.4 to 0.9 times their measured conductivities, but CuI at 4 times. The force constants were fitted to the forces in 70 randomly displaced supercells, with Born charges found by perturbation theory with r²SCAN.", "By direction, the solution came to 1.91 W/(m K) along a, 2.71 along b and 0.97 along c, and its principal values are 0.14, 2.31 and 2.71. The lowest lies 25° from the normal to a and b. The lowest isn't settled, since much of it is tunnelling between modes, which this method overestimates across weakly bound layers or chains. The middle principal value, 2.31, may be too high, since 99% of it is tunnelling between modes, which this method overestimates across weakly bound chains or molecules.", "The heat capacity is 2.70 MJ/(m³ K). In displacements as large as classical thermal motion's, the cubic forces are 16% of the harmonic ones. The strongest bonds set that figure, which says little of a loosely held atom. Over all the modes, most of which carry little heat, the phonons' widths are on average 34.8% of their frequencies, and would be 9.6% without four-phonon scattering. Four-phonon collisions make 45% of the scattering of those that carry the heat.", "Half of the heat is carried by phonons below 45 cm⁻¹, and nine tenths below 779, in a spectrum that reaches 3240 and whose widest gap runs from 1636 to 3181. Half is carried by free paths of over 0.37 nm, in modes that hold 0.92% of the heat capacity. Half is carried by phonons that are faster than 1.6 km/s, and half by those that live longer than 0.36 ps. These medians follow whichever modes still carry the heat, so more scattering can raise them.", "By frequency, in steps of 200 cm⁻¹ from zero, the shares of the heat are 72, 12, 4, 3, 1 and 5%, with 5% above 1200. By branch, counted from the lowest at each wavevector, the first 6 carry 26, 6, 19, 2, 1 and 2%, and the other 192 together 43%.", "These are the 8 modes with the largest shares of the heat on this mesh of 45 wavevectors, each with its number of equivalent wavevectors, its frequency, speed and lifetime, and their joint share: branch 3 at q = (0, 1/3, 0), ×2, 33 cm⁻¹, 4.5 km/s, 0.92 ps, 11.3%; branch 1 at q = (1/5, 1/3, 0), ×4, 29 cm⁻¹, 2.8 km/s, 0.59 ps, 6.4%; branch 1 at q = (1/5, 1/3, 1/3), ×4, 38 cm⁻¹, 3.0 km/s, 0.48 ps, 5.3%; branch 3 at q = (0, 0, 1/3), ×2, 44 cm⁻¹, 2.7 km/s, 0.56 ps, 4.5%; branch 1 at q = (0, 0, 1/3), ×2, 17 cm⁻¹, 1.5 km/s, 1.7 ps, 4.4%; branch 1 at q = (0, 1/3, 0), ×2, 9 cm⁻¹, 1.3 km/s, 4.5 ps, 4.3%; branch 1 at q = (1/5, 1/3, −1/3), ×4, 28 cm⁻¹, 2.1 km/s, 0.43 ps, 2.9%; branch 2 at q = (1/5, 0, 1/3), ×2, 24 cm⁻¹, 1.6 km/s, 1.5 ps, 2.8%. The modes nearest Γ also stand for the longer waves that the mesh misses, so their shares, and those of the lowest frequencies, depend on the mesh. The four-phonon rates are sampled at random, so the lifetime and share of a mode that is scattered mostly that way can be far off.", "It would be 8% higher without four-phonon scattering, the same with one isotope of each element, and the same by relaxation times. Tunnelling between modes gives 96% of it, or 1.7 W/(m K), which is left out of the shares of the heat above. In grains of 100 nm, whose walls scatter every phonon, it is 1.72 W/(m K), or 100% as much. That includes 1.7 W/(m K) of tunnelling, which was calculated again with the walls' scattering added to the modes' widths. Of the heat in those grains, tunnelling aside, half is carried below 49 cm⁻¹ and nine tenths below 829, and the lowest three branches carry 51%. Tunnelling isn't calculated again for the mean values without four-phonon scattering and with one isotope of each element, but is held at 1.7 W/(m K).", "By the fitted force constants, the lowest optical mode at Γ is 34 cm⁻¹, with 31% of its kinetic energy on C, 29% on Zn, 15% on Cl and 14% on O; and the lowest mode of the waves that double the cell, at q = (0, 1/2, 0), is 15 cm⁻¹, with 46% of its kinetic energy on C, 20% on Zn, 11% on Cl and 10% on N. Under 40 cm⁻¹ the fit can be off by tens of cm⁻¹, and can hide a weak instability. A mode can be low because its atoms are heavy, so these shares needn't show which atom is held most loosely.", "At 600 K its phonons are strongly damped. Heat then also shifts their frequencies, which is left out, and can change the value by a third or more. The widths and the four-phonon share may be too high, and the conductivity too low, since the crystal has stiff bonds, with phonons up to 3240 cm⁻¹, and where such bonds swing, as in a molecular ion, this method can overstate four-phonon scattering. Hydrogen's zero-point motion is large, and its effect on the force constants is left out. In our test, r²SCAN gave LiH 1.5 times its measured conductivity, and NaH 3 times a pressed pellet's.", "In its harmonic spectrum, by frozen waves, a mode at Γ or on the zone's boundary is too soft, beside the calculation's noise, to be sure of its frequency or that it's real.", "The remaining notes are on the crystal's structure and ground state.", "Its volume ends 5% smaller than in the measured structure from which it began. The calculation leaves out thermal and zero-point expansion."]}, "run_times": {"this_property": ["Drawing of randomly displaced supercells: 14 s on 4 vCPUs (AMD EPYC).", "r²SCAN+rVV10 single point, 74 runs: from 9 s (198 atoms, 2 k-points) to 1.8 min (330 atoms, 6 k-points) on 16 vCPUs (Intel Xeon), summing to 40 min.", "r²SCAN DFPT permittivity and Born charges with their ground state (66 atoms, 24 k-points, further k-points of its own for the field's response): 54 s on 16 vCPUs (Intel Xeon).", "phono3py and FourPhonon, phonon Boltzmann transport with three-phonon scattering and randomly sampled four-phonon processes, after a fit of force constants to given forces (66 atoms, 45 three-phonon q-points): 31 min on 32 vCPUs (AMD EPYC).", "Together these used 28 vCPU-hours."]}}